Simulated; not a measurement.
{"formula": "Ca2B2O5", "space_group": "P2_1/c", "property": "Seebeck coefficient against doping and temperature", "of": {"carriers": "electrons"}, "method": {"name": "Boltzmann equation at a constant relaxation time, on r²SCAN's bands with spin–orbit coupling", "program": "The DFT code and BoltzTraP2 26.3.1", "known_error": "In our only tests with gaps over 1 eV in r²SCAN, on three oxides and TiCoSb, whose gaps reach 2.2 eV, it fell short of all 14 measured coefficients, typically by a third. Our checks add no k-points between the lines that a note describes, so a value can occasionally be off by several times what they show, above all where many bands cross near an edge, as in a supercell."}, "notes": ["Each mass is that of one parabolic band with as many electrons and the same conductivity or Seebeck coefficient.", "The values without an axis are for grains of all orientations side by side. In so low a symmetry the axes are the conductivity's principal ones, which are found anew at each doping and temperature.", "While one sign of carrier conducts, the coefficient depends on how the relaxation time changes with energy, and not on its length. The second set of values has scattering in proportion to the density of states, which in doped crystals missed measurements by more, nearly always falling short, and sometimes had the wrong sign.", "The highest power factor is sought among the dopings of 10¹⁷ to 10²¹ per cm³ that give the coefficient the carriers' own sign, and leave the Fermi level within 0.5 eV of the gap.", "Doping only moves the Fermi level in the static crystal's bands, which is crude at 10²¹ per cm³. Phonon drag and polarons are left out, and whether the crystal can be so doped or so heated isn't calculated.", "The remaining notes are on the crystal's structure and ground state.", "The gap in r²SCAN is typically 20 to 30% too narrow, by our tests."], "caution": "Some of these results are doubtful; see the notes after them.", "structure": {"cell": {"a": 7.188, "b": 5.171, "c": 11.499, "beta": 93.23}, "sites": [["Ca", "4e", 0.119, 0.0621, 0.3673], ["Ca", "4e", 0.3756, 0.6, 0.1656], ["B", "4e", 0.1626, 0.0608, 0.0886], ["B", "4e", 0.3449, 0.5762, 0.4042], ["O", "4e", 0.0914, 0.5824, 0.6747], ["O", "4e", 0.1439, 0.1805, 0.5712], ["O", "4e", 0.2702, 0.5954, 0.5147], ["O", "4e", 0.3546, 0.1473, 0.8441], ["O", "4e", 0.3932, 0.695, 0.857]], "relaxed_in": "r²SCAN", "starting_structure": "a measured one from the Crystallography Open Database"}, "values": {"net_doping_per_cm3": [1e+18, 1e+19, 1e+20, 1e+21], "seebeck_coefficient_microvolt_per_K": {"300 K": [-413, -221, -73, null], "600 K": [-503, -307, -131, null], "900 K": [-557, -360, -175, -59]}, "seebeck_coefficient_with_scattering_by_density_of_states_microvolt_per_K": {"300 K": [-368, -180, -47, null], "600 K": [-455, -260, -91, null], "900 K": [-504, -308, -124, 27]}, "seebeck_coefficient_by_axis_microvolt_per_K": {"best conducting": {"300 K": [-413, -222, -73, null], "600 K": [-503, -307, -131, null], "900 K": [-557, -360, -175, -63]}, "second": {"300 K": [-412, -221, -73, null], "600 K": [-502, -307, -130, null], "900 K": [-555, -358, -172, -71]}, "third": {"300 K": [-412, -221, -73, null], "600 K": [-503, -307, -132, null], "900 K": [-559, -362, -179, -37]}}, "conductivity_over_relaxation_time_1e18_per_ohm_m_s": {"300 K": [0.052, 0.52, 5.0, null], "600 K": [0.051, 0.51, 4.9, null], "900 K": [0.049, 0.48, 4.7, 31]}, "conductivity_over_relaxation_time_by_axis_1e18_per_ohm_m_s": {"best conducting": {"300 K": [0.063, 0.63, 6.1, null], "600 K": [0.062, 0.61, 5.9, null], "900 K": [0.059, 0.59, 5.7, 38]}, "second": {"300 K": [0.05, 0.5, 4.8, null], "600 K": [0.048, 0.48, 4.7, null], "900 K": [0.046, 0.46, 4.4, 29]}, "third": {"300 K": [0.044, 0.43, 4.2, null], "600 K": [0.042, 0.42, 4.1, null], "900 K": [0.041, 0.4, 3.9, 25]}}, "fermi_level_above_the_conduction_band_bottom_eV": {"300 K": [-0.06, 0.01, 0.14, null], "600 K": [-0.17, -0.05, 0.12, null], "900 K": [-0.31, -0.13, 0.09, 0.49]}, "conductivity_mass_in_electron_masses": {"300 K": [0.54, 0.54, 0.56, null], "600 K": [0.56, 0.56, 0.58, null], "900 K": [0.58, 0.58, 0.6, 0.92]}, "seebeck_mass_in_electron_masses": {"300 K": [0.53, 0.53, 0.54, null], "600 K": [0.54, 0.54, 0.54, null], "900 K": [0.55, 0.55, 0.55, 0.66]}, "highest_power_factor_over_relaxation_time_1e10_W_per_m_K2_s": {"300 K": 3.1, "600 K": 8.4, "900 K": 15}, "doping_at_that_power_factor_per_cm3": {"300 K": 3e+19, "600 K": 9e+19, "900 K": 2e+20}, "seebeck_coefficient_at_that_power_factor_microvolt_per_K": {"300 K": -132, "600 K": -136, "900 K": -138}, "gap_of_these_bands_eV": 5.48}, "ground_state": {"method": "r²SCAN", "program": "dft", "energy_above_hull_meV_per_atom": 5, "magnetic_order": "none"}, "notes_on_the_results": {"notes": ["The bands have a gap of 5.48 eV, against a gap of 5.48 eV without spin–orbit coupling.", "Within 0.3 eV of their bottom, the conduction bands have minima at Γ (one valley).", "The sums count the calculated bands' states within 1.2 eV of the band edges, with BoltzTraP2's limit on the Fermi function's argument (fd._FD_XMAX) set to 60. For the second set, our script finds the mean squared velocity at each energy in bins of 0.005 meV, on up to eight randomly shifted k-meshes.", "BoltzTraP2 interpolated the bands from 663 k-points that symmetry leaves distinct, and misses further points near the edges by about 1 meV. The crystal's lattice planes lie up to 11.5 Å apart, so each k-point near a band edge was put on a line of 16 across the zone, at right angles to those planes. As a check, the sums were repeated with lines of half as many, and with a Fourier series that is smoother from one line to the next, each time with other random shifts. That changes the given tables of Seebeck coefficients and conductivities by 3% or less, with a coefficient's size taken as at least 86 μV/K and at most 500.", "A null Seebeck coefficient at one doping is where the Fermi level would lie over 0.5 eV beyond the gap, which wasn't calculated.", "The remaining notes are on the crystal's structure and ground state.", "The crystal lies 5 meV per atom above another structure of this formula, a measured one (COD 9017592) in space group P2_1/c too but with its atoms arranged differently."]}, "run_times": {"this_property": ["r²SCAN+SOC single point with band energies, 3 runs (36 atoms, 24 k-points): from 31 s (bands at 35 k-points) to 61 s (bands at 89 k-points) on 16 vCPUs (AMD EPYC), summing to 2.2 min.", "r²SCAN+SOC single point with band energies, 3 runs (36 atoms, 24 k-points, bands at 177 k-points): 2.3 to 9.7 min each on 16 vCPUs (Intel Xeon), summing to 18 min.", "BoltzTraP2, band interpolation and Boltzmann transport, 3 runs (36 atoms, 22 bands): from 22 s (337 irreducible k-points) to 36 s (663 irreducible k-points) on 4 vCPUs (AMD EPYC), summing to 88 s.", "BoltzTraP2, band interpolation and search for valleys (36 atoms, 22 bands, 138 irreducible k-points): 2 s on 4 vCPUs (Intel Xeon).", "Together these used 5.6 vCPU-hours."]}}